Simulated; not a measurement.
{"series": "Core levels after adsorption of the hydrides of Si, P, S and Cl on bare GaAs(110)", "what_changes": "the element", "about": "These values are gathered from the members' own records, and the series may have further members that aren't given here. A pair of members is compared in the methods that have both. The methods disagree on it if two put it in opposite orders, each by more than any stated margin, and it's otherwise too close to tell if one is within that margin. Signs are counted likewise. A percentage is null where the mean size is within the margin. Agreement between methods doesn't show that they're right.", "quantities": [{"quantity": "shift of the named atom's line from the free molecule's, in eV", "methods_and_checks": ["Plane-wave PAW DFT in VASP 6.6.1, as the difference of total energies with and without a core hole, corrected on a surface for the hole's periodic images. Each functional takes the same structure, which r²SCAN+rVV10 in our DFT code relaxed, mostly from a learned potential's proposal. Each element's binding energies are tied to one measured line, so the functionals' agreement on their size shows little, and it's their changes between members that test them. The runs have a frozen core, and on our test molecules r²SCAN's 2p shifts of Al, Si, P and S were on average 6 to 7% larger than all-electron PySCF's, by up to 0.6 eV, and some metals' were off by as large a share or more. A small shift whose initial- and final-state parts nearly cancel can be off by a larger one. A member with unlike atoms of an element gives the sort that its note names. Unless the quantity names an element, that atom can be of another element from one member to the next, as the one that binds comes first. Outside metals each face has its own zero, its vacuum level, so a change of binding energy between faces includes that of their potentials, and spectra wouldn't show it as it stands. Members can differ in their site and coverage, and their own records have the known errors."], "members": [{"member": "PH3", "note": "2p3/2 of P in PH3, bonded to 3 H, and to Ga of the surface; counted from free PH3's P bonded to 3 H; its sort is unchecked against measurements", "r²SCAN": -0.62, "HSE06": -0.61, "PBEsol": -0.78}, {"member": "H2S", "note": "2p3/2 of S in H2S, bonded to 2 H, and to Ga of the surface; counted from free H2S's S bonded to 2 H; its sort is unchecked against measurements", "r²SCAN": -1.68, "HSE06": -1.62, "PBEsol": -1.79}], "agreement": {"margin": 0.1, "all methods": {"on_each_member's_sign": {"agree": 2, "disagree": 0}, "on_each_pair's_order": {"agree": 1, "disagree": 0}}, "HSE06 against r²SCAN": {"on_each_member's_sign": {"agree": 2, "disagree": 0}, "on_each_pair's_order": {"agree": 1, "disagree": 0}, "mean_difference": 0.035, "mean_absolute_difference_as_percent_of_the_mean_size": 3.0, "mean_absolute_difference_in_changes_between_members_as_percent_of_their_mean_size": 4.7}, "PBEsol against r²SCAN": {"on_each_member's_sign": {"agree": 2, "disagree": 0}, "on_each_pair's_order": {"agree": 1, "disagree": 0}, "mean_difference": -0.135, "mean_absolute_difference_as_percent_of_the_mean_size": 11.7, "mean_absolute_difference_in_changes_between_members_as_percent_of_their_mean_size": 4.7}}}, {"quantity": "shift from the substrate's own line, of a surface atom that the species has changed, in eV", "methods_and_checks": ["Plane-wave PAW DFT in VASP 6.6.1, as the difference of total energies with and without a core hole, corrected on a surface for the hole's periodic images. Each functional takes the same structure, which r²SCAN+rVV10 in our DFT code relaxed, mostly from a learned potential's proposal. Each element's binding energies are tied to one measured line, so the functionals' agreement on their size shows little, and it's their changes between members that test them. The runs have a frozen core, and on our test molecules r²SCAN's 2p shifts of Al, Si, P and S were on average 6 to 7% larger than all-electron PySCF's, by up to 0.6 eV, and some metals' were off by as large a share or more. A small shift whose initial- and final-state parts nearly cancel can be off by a larger one. A member with unlike atoms of an element gives the sort that its note names. Unless the quantity names an element, that atom can be of another element from one member to the next, as the one that binds comes first. Outside metals each face has its own zero, its vacuum level, so a change of binding energy between faces includes that of their potentials, and spectra wouldn't show it as it stands. Members can differ in their site and coverage, and their own records have the known errors."], "members": [{"member": "PH3", "note": "2p3/2 of surface Ga bonded to 3 As, and to P of the species; its sort is unchecked against measurements", "r²SCAN": 0.11, "HSE06": 0.11, "PBEsol": 0.12}, {"member": "H2S", "note": "2p3/2 of surface Ga bonded to 3 As, and to S of the species; its sort is unchecked against measurements", "r²SCAN": 0.11, "HSE06": 0.13, "PBEsol": 0.12}], "agreement": {"margin": 0.1, "all methods": {"on_each_member's_sign": {"agree": 2, "disagree": 0}, "on_each_pair's_order": {"agree": 0, "disagree": 0, "too_close_to_tell": 1}}, "HSE06 against r²SCAN": {"on_each_member's_sign": {"agree": 2, "disagree": 0}, "on_each_pair's_order": {"agree": 0, "disagree": 0, "too_close_to_tell": 1}, "mean_difference": 0.01, "mean_absolute_difference_as_percent_of_the_mean_size": 9.1, "mean_absolute_difference_in_changes_between_members_as_percent_of_their_mean_size": null}, "PBEsol against r²SCAN": {"on_each_member's_sign": {"agree": 2, "disagree": 0}, "on_each_pair's_order": {"agree": 0, "disagree": 0, "too_close_to_tell": 1}, "mean_difference": 0.01, "mean_absolute_difference_as_percent_of_the_mean_size": 9.1, "mean_absolute_difference_in_changes_between_members_as_percent_of_their_mean_size": null}}}]}